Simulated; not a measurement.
{"material": "amorphous SiO₂/largely crystalline HfO₂ with an oxide layer of 75% Ca and 25% P", "family": "dipole layers between amorphous silica and largely crystalline hafnia", "design": {"dopant": "P", "codopant": "Ca", "share": 75}, "added_cations_1e14_per_cm2": {"Ca": 5.44, "P": 1.81}, "method": "Learned potentials made this structure. NEP89 quenched the two films, and PET-MAD relaxed them, and then, with every mass set to 25 u, melted the middle of the stack at 5000 K, held it at 3200 K for 4.5 ps, cooled it to 1400 K in 9 ps and then to 100 K, and relaxed it. r²SCAN at 500 eV (PAW, Γ point, dipole correction) then relaxed it for up to 12 steps, towards 0.12 eV/Å. Atoms tagged 0 stayed where the potentials put them, and those tagged 2 moved as one body. The undoped stacks' and crystalline oxides' values were calculated beforehand in the DFT code, with the same PAW files. A threshold shift is the vacuum step of a blank, which is the same stack with a layer of HfO₂, less this stack's. In trials with P alone, no chain of bonds joined the silica to the hafnia in 3 of 16 cells. The shift of such a cell is that of two separate faces with the oxide between them, and not of a bonded gate stack.", "check_against_measurements": "This method missed its check: for six elements, differences between mean shifts were 0.32 V off, where 0.25 was allowed and predicting no change gives 0.44. That supports a large change's direction, and not its size. The other quantities are unchecked. No measured shift was compared for Ca. No measured shift was compared for P.", "limits": "There is no silicon channel, gate metal or fixed charge, and the layer was put at the interface by hand. The potentials have no explicit long-range electrostatics. PET-MAD's energies favour large dipoles more than r²SCAN's do, so it probably exaggerates differences between layers. The slab's free faces can set its gap. The melt's height is fixed by an assumed volume for each oxide, which the added thickness mostly repeats.", "note": "This is one small glass. Its step scatters from glass to glass by 0.6 to 1.2 V, depending on the layer, so only the mean of many is a prediction. A state's shares are as the DFT code divides it among the atoms, and another division would give other shares.", "zero_of_the_shifts": "The blank only adds HfO₂ to HfO₂, which should shift nothing, yet its vacuum step lies 0.26 ± 0.05 V from that of the stack with no layer, for an unknown cause. So the zero of these shifts is unsure by about that much, and those from the blank were mostly more negative than the measured ones.", "threshold_shift_of_all_cells_V": {"mean": -0.69, "standard_error": 0.088, "cells": 128, "mean_from_the_stack_with_no_layer": -0.425}, "r2SCAN": {"vacuum_step_hafnia_less_silica_eV": -1.603, "slab_gap_eV": 3.719, "highest_filled_state_shares": {"O": 0.94, "Si": 0.04, "Hf": 0.0, "Ca": 0.01, "P": 0.0}, "lowest_empty_state_shares": {"O": 0.4, "Si": 0.0, "Hf": 0.59, "Ca": 0.01, "P": 0.0}, "threshold_shift_V": 0.01, "largest_force_left_eV_per_angstrom": 0.077, "dopants": {"Ca": {"effective_coordination_number": 4.45, "oxygen_bond_angstrom": 2.325, "share_of_its_oxygens_on_Si": 0.38, "share_of_its_oxygens_on_Hf": 0.5}, "P": {"effective_coordination_number": 3.92, "oxygen_bond_angstrom": 1.549, "share_of_its_oxygens_on_Si": 0.12, "share_of_its_oxygens_on_Hf": 0.38}}, "Si_O_Si_bridges": 44, "oxygens_on_one_Si": 8, "O_O_bonds": 0}, "structure_from_the_learned_potentials": {"cell_angstrom": [10.5, 10.5, 29.0], "elements": "O O O Si O O Si O O Si Si Si O O Si Si O Si O Si O Si Si Si O O Si O Si O O O Si Si O O Si O O Si O O Si O O O O O O O O O O Si O Si Si O O Si O O O O O O O O Si O O O O O O O Hf Hf Hf Hf Hf Hf O Hf O Hf O O O O Hf O Hf O O O Hf O O Hf O O O O O O Hf Hf O O O O Hf Hf O O O O O O O O O O Hf O O O O O Hf Hf Hf Hf O Hf O Hf O O O O O Hf Ca O Ca O O O P O O Ca Ca O O Ca O O O P Ca", "tags": "1001000010000011101111011111001000101000010000101111001100011000011101012112222121111112122211222211221111112121212121112122212122112222121212211111111111111111111", "positions_angstrom": [[8.797, 6.46, 14.034], [1.394, 6.51, 7.429], [8.62, 4.161, 5.172], [0.492, 6.537, 11.113], [8.257, 10.079, 8.712], [5.277, 7.773, 5.644], [3.845, 8.242, 6.212], [9.301, 0.424, 6.61], [5.003, 8.366, 10.121], [4.896, 7.31, 8.922], [1.675, 0.043, 8.798], [8.517, 4.153, 8.3], [9.757, 8.275, 7.343], [2.667, 0.768, 7.761], [8.409, 10.322, 10.328], [7.038, 2.387, 11.214], [6.14, 1.823, 12.363], [6.628, 7.547, 6.498], [4.312, 5.98, 9.587], [2.952, 0.365, 11.808], [3.904, 2.044, 9.73], [6.023, 6.638, 12.756], [4.367, 3.67, 6.215], [5.609, 9.152, 11.364], [9.833, 9.994, 10.889], [9.878, 5.363, 11.422], [8.287, 5.131, 11.179], [0.372, 7.368, 12.504], [2.022, 5.938, 6.047], [6.277, 7.185, 8.065], [7.002, 9.796, 10.966], [3.202, 4.806, 6.08], [3.911, 0.792, 6.75], [8.727, 9.536, 7.261], [6.375, 2.684, 9.719], [3.847, 7.892, 7.816], [10.368, 6.911, 14.005], [3.892, 2.138, 5.792], [4.679, 3.568, 7.804], [0.535, 7.675, 8.15], [0.061, 2.708, 6.341], [7.867, 3.695, 11.777], [7.195, 4.681, 5.842], [7.486, 8.92, 6.43], [1.434, 8.998, 8.394], [0.747, 5.16, 5.33], [0.007, 8.249, 14.913], [3.81, 9.864, 5.969], [0.117, 7.155, 9.653], [8.293, 1.43, 10.753], [5.96, 8.292, 12.71], [2.694, 1.941, 11.948], [7.202, 4.192, 7.38], [10.064, 4.243, 5.992], [7.197, 6.23, 11.682], [3.614, 5.694, 11.031], [5.148, 2.332, 8.733], [7.341, 6.294, 5.781], [0.371, 0.977, 8.596], [2.872, 2.916, 10.629], [2.115, 0.008, 10.421], [2.702, 7.331, 5.457], [9.688, 4.899, 7.443], [8.979, 2.593, 8.417], [5.714, 4.137, 5.364], [4.51, 6.305, 12.226], [3.721, 4.125, 11.27], [8.17, 5.014, 9.58], [9.943, 1.676, 7.465], [4.017, 1.693, 14.691], [5.21, 1.019, 7.746], [4.422, 10.188, 11.833], [9.959, 0.835, 23.828], [8.699, 9.739, 17.986], [9.806, 1.981, 19.78], [1.21, 3.228, 21.812], [2.962, 4.645, 22.293], [1.21, 1.983, 23.4], [8.216, 7.227, 23.403], [9.899, 5.847, 18.269], [6.462, 4.646, 22.293], [8.191, 3.293, 19.66], [2.653, 4.572, 16.188], [8.214, 8.741, 19.651], [0.776, 4.291, 17.841], [0.847, 3.895, 15.674], [6.778, 7.284, 19.47], [8.221, 8.477, 21.82], [7.614, 2.101, 18.208], [1.212, 5.756, 22.013], [9.963, 9.891, 22.306], [1.213, 8.477, 21.82], [1.03, 3.183, 19.706], [9.775, 7.316, 19.598], [9.966, 8.524, 23.782], [2.961, 8.526, 23.776], [8.211, 1.98, 23.398], [2.959, 3.278, 23.768], [1.125, 9.558, 18.01], [7.83, 5.582, 15.53], [9.96, 3.276, 23.773], [4.71, 0.507, 22.009], [10.078, 9.749, 20.188], [3.947, 7.497, 16.004], [6.458, 9.714, 20.183], [4.296, 6.552, 19.081], [4.961, 8.342, 19.737], [2.938, 5.261, 18.113], [4.713, 5.76, 22.005], [2.636, 4.411, 19.91], [6.459, 3.277, 23.764], [9.017, 6.77, 16.779], [2.959, 9.894, 22.302], [8.156, 2.373, 16.312], [2.966, 6.083, 23.821], [6.505, 4.359, 20.192], [8.213, 0.503, 22.014], [9.909, 4.534, 20.096], [0.754, 5.633, 14.606], [1.669, 1.583, 18.79], [2.961, 0.837, 23.824], [6.1, 8.904, 15.509], [1.209, 0.505, 22.015], [4.708, 3.233, 21.81], [6.461, 9.894, 22.301], [6.806, 3.808, 15.761], [6.463, 6.083, 23.82], [4.728, 4.409, 17.686], [8.217, 3.228, 21.812], [8.214, 5.756, 22.009], [10.249, 0.604, 18.349], [6.096, 5.496, 18.605], [4.71, 1.983, 23.394], [4.714, 7.23, 23.399], [9.962, 6.081, 23.825], [9.963, 4.643, 22.298], [10.098, 1.785, 16.777], [1.213, 7.228, 23.404], [4.983, 8.938, 17.742], [6.464, 8.525, 23.773], [3.052, 9.265, 19.968], [4.712, 8.482, 21.817], [6.459, 0.837, 23.822], [1.12, 8.391, 19.63], [8.501, 9.114, 15.793], [1.436, 3.187, 10.059], [1.804, 8.312, 16.099], [7.731, 0.798, 15.275], [8.08, 4.819, 18.206], [2.414, 0.069, 13.394], [5.298, 8.028, 16.454], [6.188, 5.928, 14.19], [2.07, 6.146, 11.035], [4.684, 4.15, 15.231], [0.051, 1.7, 10.966], [1.489, 6.851, 18.267], [6.234, 6.795, 16.828], [5.914, 0.454, 14.032], [2.466, 0.104, 15.844], [9.312, 4.095, 15.675], [1.56, 2.203, 14.659], [2.618, 1.062, 14.657], [3.172, 0.229, 18.016]]}, "structure_after_r2SCAN": {"cell_angstrom": [10.5, 10.5, 29.0], "elements": "O O O Si O O Si O O Si Si Si O O Si Si O Si O Si O Si Si Si O O Si O Si O O O Si Si O O Si O O Si O O Si O O O O O O O O O O Si O Si Si O O Si O O O O O O O O Si O O O O O O O Hf Hf Hf Hf Hf Hf O Hf O Hf O O O O Hf O Hf O O O Hf O O Hf O O O O O O Hf Hf O O O O Hf Hf O O O O O O O O O O Hf O O O O O Hf Hf Hf Hf O Hf O Hf O O O O O Hf Ca O Ca O O O P O O Ca Ca O O Ca O O O P Ca", "tags": "1001000010000011101111011111001000101000010000101111001100011000011101012112222121111112122211222211221111112121212121112122212122112222121212211111111111111111111", "positions_angstrom": [[8.725, 6.523, 13.905], [1.394, 6.51, 7.429], [8.62, 4.161, 5.172], [0.459, 6.522, 11.074], [8.257, 10.079, 8.712], [5.277, 7.773, 5.644], [3.845, 8.242, 6.212], [9.301, 0.424, 6.61], [4.996, 8.384, 10.098], [4.896, 7.31, 8.922], [1.675, 0.043, 8.798], [8.517, 4.153, 8.3], [9.757, 8.275, 7.343], [2.667, 0.768, 7.761], [8.414, 10.328, 10.322], [7.035, 2.394, 11.187], [6.083, 1.858, 12.301], [6.628, 7.547, 6.498], [4.302, 5.975, 9.566], [2.957, 0.344, 11.775], [3.914, 2.046, 9.733], [5.966, 6.634, 12.675], [4.367, 3.67, 6.215], [5.619, 9.154, 11.334], [9.832, 9.993, 10.894], [9.848, 5.357, 11.42], [8.258, 5.127, 11.166], [0.353, 7.391, 12.434], [2.022, 5.938, 6.047], [6.277, 7.185, 8.065], [7.007, 9.809, 10.96], [3.202, 4.806, 6.08], [3.911, 0.792, 6.75], [8.727, 9.536, 7.261], [6.393, 2.687, 9.688], [3.847, 7.892, 7.816], [10.31, 6.936, 13.919], [3.892, 2.138, 5.792], [4.679, 3.568, 7.804], [0.535, 7.675, 8.15], [0.061, 2.708, 6.341], [7.861, 3.693, 11.778], [7.195, 4.681, 5.842], [7.486, 8.92, 6.43], [1.434, 8.998, 8.394], [0.747, 5.16, 5.33], [-0.057, 8.288, 14.801], [3.81, 9.864, 5.969], [0.076, 7.143, 9.626], [8.294, 1.431, 10.757], [5.97, 8.279, 12.659], [2.741, 1.921, 11.938], [7.202, 4.192, 7.38], [10.064, 4.243, 5.992], [7.119, 6.205, 11.597], [3.573, 5.695, 10.991], [5.148, 2.332, 8.733], [7.341, 6.294, 5.781], [0.371, 0.977, 8.596], [2.88, 2.91, 10.63], [2.119, -0.006, 10.406], [2.702, 7.331, 5.457], [9.688, 4.899, 7.443], [8.979, 2.593, 8.417], [5.714, 4.137, 5.364], [4.434, 6.362, 12.178], [3.704, 4.135, 11.274], [8.164, 5.013, 9.571], [9.943, 1.676, 7.465], [3.949, 1.685, 14.578], [5.21, 1.019, 7.746], [4.432, 10.18, 11.823], [9.881, 0.863, 23.585], [8.645, 9.771, 17.74], [9.74, 2.025, 19.553], [1.132, 3.256, 21.569], [2.884, 4.674, 22.05], [1.132, 2.011, 23.157], [8.137, 7.256, 23.16], [9.837, 5.902, 18.07], [6.384, 4.675, 22.05], [8.111, 3.318, 19.412], [2.585, 4.484, 16.007], [8.136, 8.792, 19.406], [0.682, 4.328, 17.631], [0.755, 3.854, 15.528], [6.702, 7.328, 19.261], [8.143, 8.505, 21.578], [7.571, 2.102, 17.976], [1.133, 5.784, 21.77], [9.884, 9.92, 22.063], [1.135, 8.506, 21.577], [0.947, 3.227, 19.469], [9.695, 7.368, 19.382], [9.887, 8.552, 23.539], [2.883, 8.554, 23.533], [8.133, 2.009, 23.155], [2.881, 3.306, 23.525], [1.058, 9.605, 17.813], [7.773, 5.557, 15.368], [9.882, 3.305, 23.53], [4.632, 0.536, 21.766], [9.994, 9.802, 19.952], [3.87, 7.459, 15.799], [6.378, 9.758, 19.937], [4.219, 6.586, 18.87], [4.883, 8.368, 19.513], [2.877, 5.294, 17.881], [4.635, 5.788, 21.762], [2.572, 4.437, 19.673], [6.38, 3.305, 23.521], [8.924, 6.793, 16.6], [2.881, 9.922, 22.059], [8.096, 2.372, 16.071], [2.888, 6.111, 23.578], [6.432, 4.382, 19.955], [8.135, 0.532, 21.771], [9.818, 4.578, 19.862], [0.676, 5.669, 14.542], [1.595, 1.629, 18.57], [2.882, 0.866, 23.581], [5.968, 8.951, 15.314], [1.131, 0.534, 21.772], [4.63, 3.262, 21.566], [6.382, 9.923, 22.058], [6.72, 3.776, 15.582], [6.384, 6.112, 23.577], [4.679, 4.488, 17.45], [8.139, 3.256, 21.569], [8.135, 5.785, 21.766], [10.18, 0.653, 18.12], [6.037, 5.548, 18.391], [4.631, 2.011, 23.151], [4.636, 7.258, 23.156], [9.884, 6.11, 23.582], [9.884, 4.671, 22.054], [10.077, 1.88, 16.568], [1.135, 7.257, 23.161], [4.841, 8.956, 17.525], [6.386, 8.554, 23.53], [2.971, 9.311, 19.766], [4.634, 8.51, 21.574], [6.38, 0.865, 23.579], [1.036, 8.434, 19.404], [8.414, 9.086, 15.56], [1.434, 3.167, 10.087], [1.763, 8.368, 15.926], [7.706, 0.779, 15.062], [8.005, 4.837, 17.953], [2.368, 0.019, 13.32], [5.196, 8.046, 16.249], [6.12, 5.899, 14.087], [2.029, 6.12, 10.98], [4.614, 4.125, 15.022], [0.053, 1.687, 10.982], [1.414, 6.885, 18.054], [6.171, 6.866, 16.645], [5.837, 0.45, 13.921], [2.384, 0.146, 15.75], [9.224, 4.083, 15.402], [1.48, 2.18, 14.476], [2.55, 1.064, 14.542], [3.131, 0.282, 17.888]]}, "run_times": ["melt and quench of 2 cells with the learned potential PET-MAD, 64 runs (163 atoms): 2,156 to 5,299 s each on 4 vCPUs (AMD EPYC, Intel Xeon).", "r²SCAN relaxation, 128 runs (163 atoms): 114 to 1,486 s each on 16 vCPUs (AMD EPYC, Intel Xeon).", "HSE06 single point, 4 runs (163 atoms): 415 to 686 s each on 16 vCPUs (AMD EPYC, Intel Xeon)."]}